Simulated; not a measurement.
{"fragment": "Ir(CH2CHCH)", "formula": "IrC3H4", "face": "IrSi(011)", "about": "Part of a network of reactions for the thermal atomic layer deposition of IrSi on itself. The slab was cut from the crystal at rev-vdW-DF2's lattice (a = 5.556, b = 3.295, c = 6.265 Å), and is 7.4 Å thick, with its lowest 50% of atoms held and Si outermost. In rev-vdW-DF2 it had the lowest surface energy, by only 1 to 3%, of 38 endings of 9 low-index faces that aren't polar, each in its smallest cell, at chemical potentials midway between those of the film's equilibria with its two neighbouring solids. In rev-vdW-DF2's tests of this slab with Cl, CO and an adatom, a finer k-mesh than the energies' moved an energy of adsorption by up to 0.03 eV (1.6%), and more held layers by 0.07 eV (4.1%), where the percentages are of those energies' mean size.", "method": "Plane-wave PAW DFT. rev-vdW-DF2 made the structures and vibrations, from starts that learned potentials proposed, and r²SCAN+rVV10, optB88-vdW and RPBE are single points on those structures. optB88-vdW is close kin to rev-vdW-DF2, so their agreement shows little, and RPBE has no dispersion, so it binds large fragments too weakly. A star marks what is adsorbed. Each fragment is alone in its cell on a clean face, where a film that grows is crowded and rough. Energies are electronic, with no zero-point energy unless they say so. The slab is Ir48Si48, with its lowest 48 atoms held, in a cell of 1.57 nm² by 25 Å, with a dipole correction. Its k-mesh is 2×2 shifted for structures and 2×2 shifted for energies, which are extrapolated from a Gaussian smearing of 0.2 eV. Each energy had a search for lower electronic states. rev-vdW-DF2's also tested for a magnet, and the other methods have spin only where it found one. Free molecules and solids were relaxed in rev-vdW-DF2 too, in cells and meshes of their own, and each method has one cutoff for them and the slab. Atoms count as bonded within 1.22 times the sum of their covalent radii plus 0.1 Å, and hollows of different stacking aren't told apart. Wavenumbers are with the slab held still, so by the reduced mass the stretch of a bond to one of its atoms is too low, by up to about half where that atom is much the lighter.", "search": "The learned potential PET-MAD relaxed 112 starts, which were made by docking it at random sites. It then tried 64 changes to the lowest. Another learned potential relaxed 144 more starts. DFT relaxed 5 of the proposed structures.", "known_errors": ["Against 9 binding energies of H, O and small molecules on Ru, Rh and Ir, derived from measurements, the mean absolute error was 0.33 eV (29% of the mean size) in rev-vdW-DF2, 0.49 (43%) in r²SCAN+rVV10, 0.33 (29%) in optB88-vdW and 0.29 (25%) in RPBE. In rev-vdW-DF2, all of them were too strong. RPBE's error is mostly that of NH₃ and two alkanes, which it binds too weakly or not at all. In rev-vdW-DF2, 7 differences between them of over 0.2 eV (0.61 on average) were 25% off, and 100% had the right sign. So rev-vdW-DF2 missed our pass mark (0.2 eV and 25%, with differences under 50% off and 85% right in sign). Trends between faces are barely tested. No measured case had a halogen, a precursor or a large ligand, or was on Mo or a compound.", "In all 26 whole reactions that were checked against tabulated enthalpies (of metal halides, carbonyls and RuO₄), all four methods put the way from the gaseous precursor to the film too far uphill, by a mean 1.6 to 1.9 eV a molecule (47% to 57% of the mean size). Their spread doesn't show this error, and how it's shared among the steps is unknown.", "A random 75 early fragments were searched again, about three times as hard and from another seed. In rev-vdW-DF2 that found a state over 0.1 eV lower (3% of a mean formation energy) in 6 of them, by at most 0.8 eV. The larger ones among them had had about 50 to 65 starts on PET-MAD, where later ones have 112."], "first_starts_that_became_something_else_on_PET-MAD": {"IrH(CHCHCH)*": 1}, "formation_energy_eV": {"reaction": "Ir(solid) + 3 CH4(g) → Ir(CH2CHCH)* + 4 H2(g)", "rev-vdW-DF2": 3.23, "r²SCAN+rVV10": 3.39, "optB88-vdW": 3.32, "RPBE": 4.19, "range": "0.96 eV, 27% of their mean size (0.16 eV without RPBE)", "signs": "agree"}, "in_rev-vdW-DF2": {"bonded": "Ir to 4 Ir and 2 Si; C to 1 Ir and 1 Si", "bonds_to_the_slab_Å": {"Ir1–Si(s)": [2.29, 2.49], "Ir1–Ir(s)": [2.66, 2.74, 2.82, 2.97], "C2–Si(s)": [1.88], "C2–Ir(s)": [2.17]}, "own_bonds_Å": {"C2–H3": 1.1, "Ir1–C4": 2.36, "C2–C4": 1.46, "C4–H5": 1.09, "Ir1–C6": 2.15, "C4–C6": 1.43, "C6–H7": 1.1, "C6–H8": 1.09}, "bader_charge_e": -1.28, "bader_charges_e": {"Ir1": -0.47, "C2": -0.77, "H3": 0.04, "C4": -0.07, "H5": 0.04, "C6": -0.11, "H7": 0.04, "H8": 0.03}, "work_function_eV": {"clean": 4.95, "with_it": 4.69}, "d_band_centre_of_the_bonded_atoms_when_clean_eV": -2.11, "largest_move_of_a_slab_atom_Å": 0.34, "wavenumbers_cm-1": "99 122 138 147 261 290 345 419 499 637 755 854 925 940 963 1119 1166 1237 1358 1435 2929 2996 3027 3076", "poses_and_their_eV_above_it_on_the_structures_mesh": [["Ir to 4 Ir and 2 Si; C to 1 Ir and 1 Si", 0.0], ["Ir to 4 Ir and 2 Si; C to 1 Si", 0.11], ["Ir to 4 Ir and 2 Si; C to 1 Si", 0.16], ["Ir to 4 Ir and 2 Si; C to 1 Si", 0.22], ["Ir to 4 Ir and 2 Si; C to 1 Si; C to 1 Ir", 0.68]], "structure_Å": "Ir1 0.00 0.00 0.85; C2 2.74 1.42 1.20; H3 2.32 2.44 1.20; C4 1.95 0.55 2.06; H5 2.38 -0.39 2.42; C6 0.71 1.00 2.62; H7 0.30 0.47 3.49; H8 0.51 2.08 2.61; Si(s) 0.02 -0.03 -1.64; Ir(s) 0.76 -2.22 -0.71; Ir(s) 0.22 2.33 -0.97; Ir(s) 2.25 0.40 -0.65; Ir(s) -1.84 -1.21 -0.63; Si(s) -1.82 1.26 0.27; Si(s) 4.33 1.53 0.22"}, "run_times": ["a search for a fragment's poses with the learned potential PET-MAD (104 atoms): 576 s on 16 vCPUs (Intel Xeon).", "relaxations with a learned potential, and not DFT (104 atoms): 19 s on one shared H100.", "rev-vdW-DF2 relaxation of a slab, 6 runs (96 to 104 atoms): 55 to 545 s each on 16 vCPUs (AMD EPYC, Intel Xeon).", "rev-vdW-DF2 single point on a slab, with a search for lower electronic states, 3 runs (96 to 104 atoms): 29 to 371 s each on 16 vCPUs (AMD EPYC, Intel Xeon).", "r²SCAN+rVV10 single point on a slab, with a search for lower electronic states, 2 runs (96 to 104 atoms): 116 to 132 s each on 16 vCPUs (AMD EPYC).", "optB88-vdW single point on a slab, with a search for lower electronic states, 2 runs (96 to 104 atoms): 31 to 40 s each on 16 vCPUs (AMD EPYC).", "RPBE single point on a slab, with a search for lower electronic states, 2 runs (96 to 104 atoms): 21 to 33 s each on 16 vCPUs (AMD EPYC).", "rev-vdW-DF2 force constants of an adsorbate by finite differences in the DFT code, 2 runs (104 atoms): 729 to 1,203 s each on 16 vCPUs (Intel Xeon)."]}